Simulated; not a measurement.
{"formula": "La2Rh6P", "space_group": "Fm-3m", "property": "plasma frequency and Fermi velocity", "method": {"name": "r²SCAN", "program": "The DFT code and BoltzTraP2 26.3.1", "known_error": "In our tests on 28 metals, its plasma frequencies missed the measured ones by 13% in the median and were mostly too high, most of all in the magnets Fe and FeSn, at 1.7 and 2.6 times the measured."}, "notes": ["BoltzTraP2 interpolated the bands from 56 irreducible k-points. The sums over the Fermi surface are at 300 K, without spin–orbit coupling. The plasma frequency is Drude's, unscreened. All electrons are taken to have one mean free path λ, which isn't calculated. Correlations that make electrons heavier are left out.", "These are the figures of the magnetic order that is given, and can change much with that order."], "caution": "The crystal's structure or ground state is in some doubt; see the notes after the results.", "structure": {"cell": {"a": 8.53}, "sites": [["La", "8c", 0.25, 0.25, 0.25], ["Rh", "24e", 0.2662, 0, 0], ["P", "4a", 0, 0, 0]], "relaxed_in": "r²SCAN", "starting_structure": "a calculated one from the Alexandria database"}, "values": {"plasma_frequency_eV": 4.12, "rms_fermi_velocity_1e5_m_per_s": 3.47, "resistivity_times_mean_free_path_1e-16_ohm_m2": 11.1, "spin_polarisation_of_current_percent": -17}, "ground_state": {"method": "r²SCAN", "program": "dft", "energy_above_hull_meV_per_atom": 0, "magnetic_order": "ferromagnetic", "kind_of_order_is_decided_in_this_method": false}, "notes_on_the_results": {"notes": ["The mean plasma frequency is 2.65 eV for the majority spin and 3.15 eV for the minority spin, which add in squares. In these sums the two spins have 0.47 and 0.46 states per eV and atom, with root-mean-square velocities of 3.14 and 3.78 × 10⁵ m/s. With one relaxation time, the current's spin polarisation is 17%, in favour of the minority spin.", "The remaining notes are on the crystal's structure and ground state.", "The magnetic order is undecided, since the lowest states are too close to rank with confidence. DFT often gives a metal weak moments that the real one lacks, so this one's may not be real."]}, "run_times": {"this_property": ["r²SCAN single point with band energies (9 atoms, 8×8×8 k-mesh, bands at 29 k-points, spin-polarised): 20 s on 4 vCPUs (AMD EPYC).", "r²SCAN single point with band energies, 2 runs (9 atoms, 8×8×8 k-mesh, spin-polarised): 11 s (bands at 56 k-points) and 33 s (bands at 320 k-points) on 16 vCPUs (AMD EPYC).", "BoltzTraP2, band interpolation and Boltzmann transport, 2 runs (9 atoms, 20 bands): 11 s (29 irreducible k-points) and 12 s (56 irreducible k-points) on 4 vCPUs (AMD EPYC).", "Together these used 15 vCPU-minutes."]}}